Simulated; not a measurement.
{"formula": "AgP2", "space_group": "P2_1/c", "property": "electronic permittivity and Born charges", "method": {"name": "HSE06 perturbation theory, with the ions held, on the structure from r²SCAN", "program": "dft", "known_error": "In our tests of HSE06 on 19 crystals without moments, the electronic permittivity was typically 2% from the measured one, and at worst 35% too low."}, "notes": ["The structure's stability wasn't tested in HSE06."], "caution": "Some of these results are doubtful; see the notes after them.", "values": {"electronic_permittivity": null, "refractive_index": null, "principal_refractive_indices": null, "birefringence": null, "reflectance_below_the_gap": null, "electronic_polarisability_Å3_per_formula_unit": null, "electronic_permittivity_tensor": null, "born_charges_e": null}, "structure": {"cell": {"a": 6.21, "b": 5.085, "c": 7.842, "beta": 113.32}, "sites": [["Ag", "4e", 0.1421, 0.0495, 0.4018], ["P", "4e", 0.2761, 0.7297, 0.7001], ["P", "4e", 0.4114, 0.094, 0.0844]], "relaxed_in": "r²SCAN", "starting_structure": "a measured one from the Crystallography Open Database"}, "ground_state": {"method": "r²SCAN", "program": "dft", "energy_above_hull_meV_per_atom": 0, "magnetic_order": "none"}, "notes_on_the_results": {"notes": ["The numbers that follow are only as calculated, and are too unsure to count as results. The response to a field didn't converge with the k-points of our usual mesh, and no finer one was run.", "Electronic permittivity ε∞, with the ions held: 10.85 along b, and from 9.63 to 10.31 in the plane of a and c, with a mean of 10.26. Well below the gap and above the vibrations, the mean gives a refractive index of 3.204, and the birefringence is 0.190.", "Born charges in e, as means over directions: Ag +0.68 (principal values +0.45, +0.54 and +1.07), P1 −0.92 (principal values −1.17, −1.04 and −0.54), P2 +0.23 (principal values −0.42, +0.22 and +0.89).", "Where the gap without exact exchange is narrow or closed, as it is here, HSE06's electronic permittivity can be far off.", "The remaining notes are on the crystal's structure and ground state.", "At its size, the gap in r²SCAN is typically 20 to 40% too narrow, by our tests, and can be under half the real one."]}, "run_times": {"this_property": ["HSE06 single point (12 atoms, 36 k-points): 31 s on 16 vCPUs (AMD EPYC).", "HSE06 DFPT permittivity and Born charges with their ground state (12 atoms, 36 k-points): 13 min on 16 vCPUs (AMD EPYC).", "Together these used 3.7 vCPU-hours."]}}